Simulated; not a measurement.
{"formula": "Si3H", "space_group": "R-3m", "property": "Bader charges", "method": {"name": "r²SCAN+rVV10, with Bader's analysis of the density", "program": "our DFT code", "known_error": "In our tests on over 100 crystals, our DFT code's and VASP's mean charges of an element differed by 0.01 e in the median, and by about 0.3 e at most, in perchlorates, where our DFT code's match a calculation with all the electrons."}, "notes": ["Sites are numbered by element in the order of the structure's list, and are given only where an element's atoms differ by 0.05 e or more.", "A Bader charge is not an oxidation state: in a salt it's usually smaller, and in an alloy it also counts how the atoms share the space.", "Our own script averages the atoms' charges, and gives any maximum of the density on a bond between two like atoms of a non-metal or metalloid to those atoms."], "caution": "The crystal's structure or ground state is in some doubt; see the notes after the results.", "values": {"mean_charges_e": {"Si": 0.22, "H": -0.66}, "charges_of_unlike_sites_e": {"Si1": -0.02, "Si2": -0.01, "Si3": 0.69}, "mean_basin_volumes_Å3": {"Si": 19.6, "H": 12.8}}, "structure": {"cell": {"a": 3.84, "c": 33.631}, "sites": [["Si", "6c", 0, 0, 0.0844], ["Si", "6c", 0, 0, 0.1548], ["Si", "6c", 0, 0, 0.2716], ["H", "6c", 0, 0, 0.3159]], "relaxed_in": "r²SCAN+rVV10", "starting_structure": "a calculated one from the Materials Project"}, "ground_state": {"method": "r²SCAN+rVV10", "program": "our DFT code", "energy_above_hull_meV_per_atom": 37, "magnetic_order": "none"}, "notes_on_the_results": {"notes": ["The remaining notes are on the crystal's structure and ground state.", "At its size, the gap in r²SCAN+rVV10 is typically 20 to 40% too narrow, by our tests, and can be under half the real one."]}, "run_times": {"this_property": ["Our DFT code, r²SCAN+rVV10 single point with Bader charges (8 atoms, 338 k-points): 14 s on 4 vCPUs (Intel Xeon)."]}}